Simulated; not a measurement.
{"formula": "USe2Br2", "space_group": "C2/m", "property": "orbital make-up of the electronic states", "method": {"name": "r²SCAN+rVV10, with Löwdin's projections of the states", "program": "our DFT code", "known_error": "In our tests on 61 crystals, our DFT code and VASP agreed within 0.05 eV on a centre and 1 point on a share nine times in ten, but another choice of orbitals often changes a share by 10 to 60% of itself, and typically moves a centre by 0.1 eV, or by 0.3 for an early metal's d and 0.7 for a metal's p."}, "notes": ["Our DFT code projects the states on free atoms' orbitals, made orthogonal by Löwdin's method, and our own script averages over energy, so counts and shares are approximate.", "A shell's centre is the mean energy of the middle 80% of its filled states, over all its element's atoms, and its marks are the means around their 10% and 90% points. Its count includes its share of the bonds, so a formally empty shell has one too.", "Energies are from the valence-band top, and states are counted down to −12 eV, or −17 for U 6d, Se 4p and Br 4p. A shell may have gaps between its marks, so its centre is a mean and needn't be a level. Weight in a distant band can pull a mark far out, and the centre too.", "In reality the 5f states of U are much changed by spin–orbit coupling and by correlation, which are left out, so their figures are only a rough guide.", "The shares of the highest filled and the lowest empty state are means over any states that are degenerate with them. Those within 0.3 eV can differ, since a flatter band nearby can outweigh that state.", "The rest of the states lies in shells that aren't named, such as most elements' outer s, or in no orbital, as between the atoms. Most metals' empty p shells aren't projected on, so their neighbours' counts and shares take in part of that weight.", "The d shell of U is wide enough to take in part of the neighbours' states, so its weight in the filled states can be too high.", "These states are calculated without spin–orbit coupling, which would split Br 4p and Se 4p.", "The remaining notes are on the crystal's structure and ground state.", "A partly filled 5f shell has several states in r²SCAN, and a calculation can end in one that is up to 0.1 eV per atom above the lowest, with another gap and another ranking of the magnetic orders.", "The ground state's moments on uranium are the spins alone, without the orbital moments that spin–orbit coupling brings. The real moments on uranium, and their order, may be quite different, or they may vanish.", "r²SCAN puts the filled 5f levels of uranium too high and the empty ones too low, so the real gap may be much wider than r²SCAN's, as it was by 1.5 to 2 eV in our tests of three dioxides.", "r²SCAN+rVV10 can choose the wrong magnetic order, or give one to a crystal that really has none."], "values": {"filled_shells": {"U 6d": {"electrons_per_atom": 2.3, "centre_eV": null, "lower_mark_eV": null, "upper_mark_eV": -1.2}, "U 5f": {"electrons_per_atom": 2.9, "centre_eV": -0.49, "lower_mark_eV": -2.6, "upper_mark_eV": 0.0}, "Se 4p": {"electrons_per_atom": 4.1, "centre_eV": -2.55, "lower_mark_eV": -4.8, "upper_mark_eV": -0.7}, "Br 4p": {"electrons_per_atom": 5.2, "centre_eV": -2.97, "lower_mark_eV": -4.2, "upper_mark_eV": -1.9}}, "shares_within_0.3_eV_of_the_valence_band_top_percent": {"U 5f": 91, "Br 4p": 4, "Se 4p": 3, "U 6d": 1, "the rest": 1}, "shares_within_0.3_eV_of_the_conduction_band_bottom_percent": {"U 5f": 78, "Se 4p": 12, "U 6d": 6, "Br 4p": 4, "the rest": 1}, "shares_of_the_highest_filled_state_percent": {"U 5f": 86, "Br 4p": 8, "Se 4p": 4, "U 6d": 1, "the rest": 1}, "shares_of_the_lowest_empty_state_percent": {"U 5f": 72, "Se 4p": 14, "U 6d": 8, "Br 4p": 4, "the rest": 2}}, "structure": {"cell": {"a": 7.074, "b": 13.21, "c": 7.099, "beta": 111.72}, "sites": [["U", "4g", 0, 0.1453, 0], ["Se", "4i", 0.1359, 0, 0.3333], ["Se", "4i", 0.3338, 0, 0.1334], ["Br", "8j", 0.2689, 0.295, 0.2516]], "relaxed_in": "r²SCAN+rVV10", "starting_structure": "a calculated one from the Alexandria database"}, "ground_state": {"method": "r²SCAN+rVV10", "program": "our DFT code", "energy_above_hull_meV_per_atom": 0, "magnetic_order": "antiferromagnetic"}, "notes_on_the_results": {"notes": ["Part of U 6d lies far down, among the s bands, which pull its lower mark down to −14.2 eV, and can pull its centre too, which comes out at −4.54 eV, so neither is given as a value."]}, "run_times": {"this_property": ["Our DFT code, r²SCAN+rVV10 single point with density of states (20 atoms, 75 k-points, 405-point k-mesh for the density of states, spin-polarised): 2.6 min on 16 vCPUs (Intel Xeon)."]}}